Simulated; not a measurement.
{"formula": "PdPtCl6", "space_group": "C2/m", "property": "orbital make-up of the electronic states", "method": {"name": "r²SCAN+rVV10, with Löwdin's projections of the states", "program": "our DFT code", "known_error": "In our tests on 61 crystals, our DFT code and VASP agreed within 0.05 eV on a centre and 1 point on a share nine times in ten, but another choice of orbitals often changes a share by 10 to 60% of itself, and typically moves a centre by 0.1 eV, or by 0.3 for an early metal's d and 0.7 for a metal's p."}, "notes": ["Our DFT code projects the states on free atoms' orbitals, made orthogonal by Löwdin's method, and our own script averages over energy, so counts and shares are approximate.", "A shell's centre is the mean energy of the middle 80% of its filled states, over all its element's atoms, and its marks are the means around their 10% and 90% points. Its count includes its share of the bonds, so a formally empty shell has one too.", "Energies are from the valence-band top, and states are counted down to −12 eV, or −17 for Cl 3p. A shell may have gaps between its marks, so its centre is a mean and needn't be a level. Weight in a distant band can pull a mark far out, and the centre too.", "The shares of the highest filled and the lowest empty state are means over any states that are degenerate with them. Those within 0.3 eV can differ, since a flatter band nearby can outweigh that state.", "The rest of the states lies in shells that aren't named, such as most elements' outer s, or in no orbital, as between the atoms. Most metals' empty p shells aren't projected on, so their neighbours' counts and shares take in part of that weight.", "These states are calculated without spin–orbit coupling, which would split Pt 5d."], "caution": "The crystal's structure or ground state is in some doubt; see the notes after the results.", "values": {"filled_shells": {"Pd 4d": {"electrons_per_atom": 8.7, "centre_eV": -2.55, "lower_mark_eV": -5.6, "upper_mark_eV": -0.8}, "Pt 5d": {"electrons_per_atom": 8.1, "centre_eV": -4.29, "lower_mark_eV": -6.5, "upper_mark_eV": -1.4}, "Cl 3p": {"electrons_per_atom": 5.3, "centre_eV": -3.25, "lower_mark_eV": -6.1, "upper_mark_eV": -0.8}}, "shares_within_0.3_eV_of_the_valence_band_top_percent": {"Cl 3p": 74, "Pd 4d": 16, "Pt 5d": 9, "the rest": 2}, "shares_within_0.3_eV_of_the_conduction_band_bottom_percent": {"Cl 3p": 50, "Pd 4d": 29, "Pt 5d": 16, "the rest": 5}, "shares_of_the_highest_filled_state_percent": {"Cl 3p": 87, "Pt 5d": 11, "Pd 4d": 2}, "shares_of_the_lowest_empty_state_percent": {"Cl 3p": 46, "Pd 4d": 45, "Pt 5d": 3, "the rest": 6}}, "structure": {"cell": {"a": 6.263, "b": 9.95, "c": 6.884, "beta": 123.27}, "sites": [["Pd", "2a", 0, 0, 0], ["Pt", "2c", 0, 0, 0.5], ["Cl", "4i", 0.4484, 0, 0.7251], ["Cl", "8j", 0.0018, 0.1588, 0.2494]], "relaxed_in": "r²SCAN+rVV10", "starting_structure": "a calculated one from the Alexandria database"}, "ground_state": {"method": "r²SCAN+rVV10", "program": "our DFT code", "energy_above_hull_meV_per_atom": 30, "magnetic_order": "none"}, "notes_on_the_results": {"notes": ["The remaining notes are on the crystal's structure and ground state.", "The crystal's relaxation moved far from the starting structure.", "The crystal lies 30 meV per atom above another structure of this formula, one from our own calculations in space group C2/c.", "In our tests on compounds of Rh, Ir, Pd, Pt or Au with oxygen or a halogen, so narrow a gap in r²SCAN+rVV10 was typically 45 to 65% narrower than HSE06's, which may itself be too wide."]}, "run_times": {"this_property": ["Our DFT code, r²SCAN+rVV10 single point with density of states (8 atoms, 180 k-points, 1,210-point k-mesh for the density of states): 25 s on 16 vCPUs (Intel Xeon)."]}}